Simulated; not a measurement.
{"formula": "Cs3ErY2Te6", "space_group": "C2/m", "property": "effective masses", "method": {"name": "r²SCAN+rVV10 without spin–orbit coupling or phonons, as the bare bands' conductivity masses, averaged over each edge's carriers at 300 K", "program": "Our DFT code and BoltzTraP2 26.3.1", "known_error": "We have no test with 4f electrons in the core, and in our tests against HSE06 with spin–orbit coupling, r²SCAN's mean masses were 8% off for the electrons of 12 semiconductors and 13% off for the holes of nine, which were mostly too light."}, "notes": ["A carrier's mass is the harmonic mean over directions.", "The distance to the next band is the least at one k-point, among the states within 0.1 eV of the edge.", "Spin–orbit coupling on its heavy atoms can change the masses markedly.", "Real 4f levels, which are left out, can lie within the gap, and then take the place of a band edge.", "Spin–orbit coupling splits a degenerate valence top, and can make the holes' density-of-states mass lighter.", "Coordinates of k are in the reciprocal axes of the conventional cell.", "The remaining notes are on the crystal's structure and ground state.", "Er is calculated as trivalent, with its 4f electrons held in the core, so their moment and levels are left out. Its PAW file is pslibrary's, regenerated with an added f projector that was set by agreement with VASP.", "The gap in r²SCAN+rVV10 is typically 20 to 30% too narrow, by our tests.", "With spin–orbit coupling a gap in r²SCAN+rVV10 is usually too narrow, so it needn't be nearer the real one than the gap without.", "The ground state's values with spin–orbit coupling are our DFT code's without it, plus the changes that VASP finds in r²SCAN, since our DFT code can't add it with our PAW files that hold 4f electrons in the core."], "caution": "The crystal's structure or ground state is in some doubt; see the notes after the results.", "values": {"electron_mass_mₑ": 0.46, "electron_masses_by_direction_mₑ": {"along b": 0.41, "along a": 0.42, "normal to the ab plane": 0.6}, "electron_density_of_states_mass_mₑ": 1.2, "effective_density_of_conduction_states_at_300_K_per_cm3": 3.3e+19, "conduction_bottom_at": "zone-boundary point k = (0, 1, 0)", "distance_to_the_next_conduction_band_eV": 0.28, "hole_mass_mₑ": 0.54, "hole_masses_by_direction_mₑ": {"along b": 0.38, "along a": 0.38, "normal to the ab plane": 2.8}, "hole_density_of_states_mass_mₑ": 1.1, "effective_density_of_valence_states_at_300_K_per_cm3": 2.9e+19, "valence_top_at": "Γ", "distance_to_the_next_valence_band_eV": 0.0}, "structure": {"cell": {"a": 7.774, "b": 13.466, "c": 9.224, "beta": 106.32}, "sites": [["Cs", "2a", 0, 0, 0], ["Cs", "4g", 0, 0.3323, 0], ["Er", "2d", 0, 0.5, 0.5], ["Y", "4h", 0, 0.1666, 0.5], ["Te", "4i", 0.2331, 0, 0.6913], ["Te", "8j", 0.2289, 0.3347, 0.6908]], "relaxed_in": "r²SCAN+rVV10", "starting_structure": "a calculated one from the Alexandria database"}, "ground_state": {"method": "r²SCAN+rVV10", "program": "our DFT code", "energy_above_hull_meV_per_atom": 1, "magnetic_order_without_4f_moments": "none"}, "notes_on_the_results": {"notes": ["Two bands meet at the valence top, to within 5 meV.", "The remaining notes are on the crystal's structure and ground state.", "The ground state's band edges weren't searched for again with spin–orbit coupling, so its gap with that may be too wide."]}, "run_times": {"this_property": ["Our DFT code, r²SCAN+rVV10 single point with band energies, 6 runs (12 atoms, 3×3×3 k-mesh): from 15 s (bands at 38 k-points) to 32 s (bands at 261 k-points) on 16 vCPUs (Intel Xeon), summing to 2.6 min.", "BoltzTraP2, band interpolation and Boltzmann transport (12 atoms, 6 bands, 777 irreducible k-points): 20 s on 4 vCPUs (Intel Xeon).", "Together these used 43 vCPU-minutes."]}}